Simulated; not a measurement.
{"formula": "C12H12CoN8", "space_group": "P2_1/c", "property": "band gap and magnetic moments under pressure", "method": {"name": "r²SCAN+rVV10, from cells of slightly less and more volume with the shape and atoms relaxed, at 0 K", "program": "dft", "known_error": "In our tests of r²SCAN on nine mostly stiff crystals without moments, the gap's dE/d ln V was on average 1.0 eV from the measured one and its dE/dP 7 meV per GPa, though a soft crystal's error per GPa can be many times that, and those tests say nothing of a magnet's slopes."}, "notes": ["The remaining notes are on the crystal's structure and ground state.", "r²SCAN makes azides too stable beside N₂. So an azide can seem stable though the real one would release energy by giving off N₂.", "Without a U, the gap in r²SCAN+rVV10 of a compound with moments on an open d shell can be several times too narrow.", "r²SCAN+rVV10 can choose the wrong magnetic order, or give one to a crystal that really has none."], "caution": "Some of these results are doubtful; see the notes after them.", "values": {"gap_slope_with_pressure_meV_per_GPa": 11.3, "gap_slope_with_log_volume_eV": -0.22, "least_direct_gap_slope_with_log_volume_eV": -0.38, "log_moment_slope_with_log_volume": -0.02, "hydrostatic_bulk_modulus_GPa": 19.9}, "structure": {"cell": {"a": 11.392, "b": 5.379, "c": 10.294, "beta": 108.43}, "sites": [["Co", "2a", 0, 0, 0], ["C", "4e", 0.2596, 0.171, 0.1946], ["C", "4e", 0.291, 0.1755, 0.8093], ["C", "4e", 0.325, 0.5505, 0.7007], ["C", "4e", 0.385, 0.2583, 0.4272], ["C", "4e", 0.4191, 0.6146, 0.8188], ["C", "4e", 0.4509, 0.0357, 0.4365], ["N", "4e", 0.0507, 0.7234, 0.675], ["N", "4e", 0.073, 0.7327, 0.7938], ["N", "4e", 0.0994, 0.7452, 0.4136], ["N", "4e", 0.1622, 0.2366, 0.0747], ["H", "4e", 0.1318, 0.0864, 0.5802], ["H", "4e", 0.1912, 0.2307, -0.0093], ["H", "4e", 0.2441, -0.0008, 0.8052], ["H", "4e", 0.301, 0.6738, 0.6127], ["H", "4e", 0.4074, 0.114, 0.0128], ["H", "4e", 0.4678, 0.7869, 0.8175]], "relaxed_in": "r²SCAN+rVV10", "starting_structure": "a measured one from the Crystallography Open Database"}, "ground_state": {"method": "r²SCAN+rVV10", "program": "dft", "energy_above_hull_meV_per_atom": 241, "band_gap_eV": 1.26, "magnetic_order": "antiferromagnetic"}, "notes_on_the_results": {"notes": ["With 2% less and more volume (steps of 0.02 in ln V), and the shape and atoms relaxed, in the same magnetic order, the pressure changes by +0.43 and −0.37 GPa, which is a bulk modulus of 19.9 GPa. Each 1% of volume changes a by 0.73%, b by 0.27% and c by 0.18%, and the angles too.", "The r²SCAN+rVV10 gap changes by +5 meV when squeezed and by −4 meV when stretched, so dE/d ln V is −0.22 eV and dE/dP is 11.3 meV per GPa.", "The least direct gap changes by +8 meV when squeezed and by −7 meV when stretched, so its dE/d ln V is −0.38 eV and its dE/dP is 18.9 meV per GPa.", "The integral of the spin density's size, which is 0.09 μB per atom, changes by +0.03% when squeezed and by −0.04% when stretched, so d ln m/d ln V is −0.02.", "A slope of under 1 eV in the volume is within the method's error, so even its sign is unsure.", "The remaining notes are on the crystal's structure and ground state.", "Its volume ends 6% smaller than in the measured structure from which it began.", "Against the structure on which the magnetic orders were first compared, the lowest one's relaxation strains the crystal by up to 1.3% and shifts atoms by up to 0.09 Å."]}, "run_times": {"this_property": ["r²SCAN+rVV10 relaxation in a fixed cell, 9 runs (132 atoms, 40 k-points, spin-polarised): from 99 s (4 steps) to 7.7 min (7 steps) on 16 vCPUs, summing to 45 min.", "r²SCAN+rVV10 single point with band energies, 3 runs (132 atoms, 40 k-points, bands at 32 k-points, spin-polarised): 1.7 to 3.5 min each on 16 vCPUs, summing to 7.7 min.", "Together these used 14 vCPU-hours."]}}